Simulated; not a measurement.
{"formula": "Be2Ge2AsP3", "space_group": "C2", "property": "point defect", "of": {"defect": "Sb on Ge's site"}, "method": {"name": "r²SCAN supercell at one k-point, searched from several starting structures in PBEsol, corrected for its size, and set against HSE06's band edges", "program": "VASP 6.6.1, with our DFT code for the band edges and the permittivity, and pydefect 0.10.1 for the correction", "known_error": "Twenty donors' levels were 0.15 eV from measured ones on average, but the seven deeper than 0.1 eV were 0.4 off and the worst 1.4; formation energies were 0.5 eV off for Schottky and Frenkel pairs, nearly all in halides, and a like calculation of neutral oxygen vacancies was 0.8 eV off."}, "notes": ["Charges from +1 to −1 were calculated, in a supercell of 48 atoms whose images lie 9.8 Å apart. There, at one mean-value k-point, away from Γ, VASP relaxed eleven defect structures with PBEsol, and then, with r²SCAN, the best at each charge that the defect held. A relaxation stops, often at its first step in the second functional, once it is predicted to gain under 4 meV more in the first or 8 meV in the second, and that gain is counted. One that runs out of steps may have up to 50 meV left. The size correction (after Kumagai and Oba) uses a static permittivity of 11.0 to 11.3 by axis.", "Only the nearest neighbours are listed, so longer bonds may be left out."], "caution": "Some of these results are doubtful; see the notes after them.", "values": {"host_band_gap_eV": 1.48, "stable_charges": [1, 0], "transition_levels": [{"charges": "+1/0", "above_valence_band_eV": 1.31, "below_conduction_band_eV": 0.17}], "formation_energy_with_fermi_level_at_valence_band_top_eV": {"+1": 0.45, "0": 1.76}, "formation_energy_with_fermi_level_in_mid_gap_eV": 1.19, "growth_for_these_energies": {"favours_the_defect": "most", "chemical_potentials_from_elements_at_0_K_eV": {"Sb": 0.0, "Ge": -0.16}, "in_equilibrium_with": ["elemental Sb", "solid BeGeP₂ from the Materials Project", "solid BeP₂ from the Materials Project"]}, "unpaired_electrons": {"+1": 0, "0": 1}, "capture_of_a_carrier": {"charge_before": 0, "captures": "hole", "zero_phonon_line_eV": 1.31, "relaxation_energy_eV": 0.22, "mean_phonon_energy_meV": 35, "huang_rhys_factor": 6.1, "classical_barrier_to_nonradiative_capture_eV": 1.39, "emission_peak_if_radiative_eV": 1.1, "emission_width_at_300_K_eV": 0.27}}, "structure": {"cell": {"a": 11.739, "b": 5.235, "c": 5.241, "beta": 116.47}, "sites": [["Be", "4c", 0.1283, 0, 0.87], ["Ge", "4c", 0.1265, 0.513, 0.3815], ["As", "2a", 0, 0.2265, 0], ["P", "2b", 0, 0.7838, 0.5], ["P", "4c", 0.2499, 0.2571, 0.7739]], "relaxed_in": "r²SCAN", "starting_structure": "a calculated one from the Open Quantum Materials Database"}, "ground_state": {"method": "r²SCAN", "program": "our DFT code", "energy_above_hull_meV_per_atom": 4, "magnetic_order": "none"}, "notes_on_the_results": {"notes": ["Aligned by the mean electrostatic potential, HSE06's valence-band top lies 0.26 eV below r²SCAN's, and its conduction-band bottom 0.17 eV above r²SCAN's, whose gap is 1.04 eV with the supercell's settings. Unless it is said below, a deep level stays put while those edges move, so its depth changes by that edge's shift.", "No negative state was found to be stable in the gap (though the crossing (0/−1) lies only 0.50 eV inside the conduction band).", "At a charge of +1, it has 3 P at 2.48 Å and 1 As at 2.57 Å, where Ge had 3 P at 2.33 Å and 1 As at 2.41 Å. At a charge of 0, with one unpaired electron and 68% of the atoms' spin on three P and one Sb, it has 3 P at 2.54 to 2.57 Å and 1 As at 2.61 Å, where Ge had 3 P at 2.33 Å and 1 As at 2.41 Å.", "These energies put the crystal 4 meV per atom above its competing phases of other formulas, which is within the functional's error, so it is taken as level with them, which narrows the chemical potentials' range or fixes them.", "At a charge of 0 the defect can capture a hole from the valence-band top, which frees 1.31 eV. The atoms then move, by 1.8 amu^½ Å in mass-weighted distance, and give 0.22 eV to phonons, so the emission peaks at 1.10 eV. By the forces that set off that motion, the phonons' mean energy is 35 meV, and so the Huang–Rhys factor is 6.1. That makes the band 0.21 eV wide at half its height in the cold, and 0.27 eV at 300 K. The two states' parabolas cross 1.4 eV up, which is the classical barrier to capture without light. Any error in HSE06's gap passes into these energies. Stiff modes rule the phonons' mean energy, so the Huang–Rhys factor is a lower bound. In our tests in GaN, this method's emission peaks were 0.15 to 0.9 eV too low.", "At a charge of −1 the extra electrons spread widely from each of the search's usual starting structures that settled in PBEsol, whose conduction band lies too low. So four distorted starting structures were relaxed again at a k-point where that band lies 0.46 eV higher. The lowest structure that kept those electrons localised gave no such state back at the usual k-point, with its atoms held. A DX centre isn't ruled out.", "These numbers aren't settled, and are only for information. With the Fermi level at the valence-band top, the formation energy came out at 3.74 eV at a charge of −1.", "The remaining notes are on the crystal's structure and ground state.", "At its size, the gap in r²SCAN is typically 20 to 40% too narrow, by our tests, and can be under half the real one."]}, "run_times": {"this_property": ["Our DFT code, r²SCAN single point, 2 runs (8 atoms): 6 s (72 k-points) and 11 s (245 k-points) on 4 vCPUs (AMD EPYC).", "Our DFT code, HSE06 single point with band energies (8 atoms, 5×5×5 k-mesh, bands at 3 k-points): 60 s on 16 vCPUs (AMD EPYC).", "Our DFT code, r²SCAN single point with band energies (8 atoms, 128 k-points, bands at 4 k-points): 6 s on 4 vCPUs (AMD EPYC 9R45).", "Our DFT code, r²SCAN DFPT Γ-point phonons, permittivity and Born charges with their ground state (8 atoms, 147 k-points, 9×9×9 k-mesh for the density and further k-points of its own for the field's response): 51 s on 16 vCPUs (AMD EPYC).", "pydefect, finite-size charge corrections, 13 runs: 2 to 3 s each on 4 vCPUs, summing to 37 s.", "Its runs, timed or not, include those on the perfect crystal, and any on an element, but not those behind its hull of competing phases."]}}